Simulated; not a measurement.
{"what": "the Ge 2p and O 1s XPS lines at a defect", "defect": "a dangling bond on Ge, backed by two Si and one Ge", "place": "1.4 Å into the Si₀.₅Ge₀.₅ from interface 1, relaxed Si₀.₅Ge₀.₅(001) under SiO₂", "stack": "SiO₂ on relaxed Si₀.₅Ge₀.₅(001)", "series": ["XPS lines: the dangling bonds of one stack, in a stack of SiO₂ on relaxed Si₀.₅Ge₀.₅(001)", "XPS lines: the dangling bond left at site 107 in a stack of SiO₂ on relaxed Si₀.₅Ge₀.₅(001), and in stacks of the same bonding, by the channel's share of Ge"], "model": "The clean cell has 212 atoms and is 11.1 × 11.1 Å in the plane. It repeats 18 Å of Si₀.₅Ge₀.₅ and 12 Å of amorphous SiO₂, with no vacuum. In the plane the Si₀.₅Ge₀.₅ has r²SCAN's lattice constant (a = 5.550 Å). The alloy is ordered, but its atoms that bond to the film's anions are all Si, and those that bear H are Ge. Its band edges are those of a 16-atom cell, which in r²SCAN lay within 0.06 eV (about 10% of the gap) of the mean of six random 64-atom ones. The film is one small, fully bonded network of about 2.2 g/cm³, which stands in for the glass. The channel's atoms with one, two and three bonds to O number 5, 2 and 1 at interface 1, and 4, 3 and 2 at interface 2. The cell is one of 48 networks that were annealed by switching bonds under a model of springs, with four H atoms on chosen sorts of site. The learned potential PET-MAD relaxed the lowest, and r²SCAN chose among eight for a low energy, a clean gap, a small field in the channel and a usual density. The cell was aged until 47 anneals and pushes with PET-MAD proposed nothing that r²SCAN put 0.01 eV lower. r²SCAN then relaxed its atoms and its period. A real interface has many local structures, and this is only one.", "method": "XPS binding energies by ΔSCF in VASP 6.6.1, with plane waves to 420 eV and PAW potentials, in the screened hybrid HSE06, the meta-GGA r²SCAN and the GGA PBEsol, each self-consistent. A binding energy is the total energy with one core electron taken from one atom, less the ground state's, with the atoms held. The valence electrons relax about the hole. The hole is spherical and has no spin, and the other core electrons are frozen, so there are no multiplets, spin–orbit splittings, satellites or widths. The structures were relaxed beforehand in our DFT code's HSE06. The runs have the one k-point (¼, ¼, ¼). The electron leaves the cell, and the hole's periodic images are removed by this study's own solution of Komsa and Pasquarello's model, with the layers' calculated optical permittivities. That leaves a lone hole at its nearest interface, with the thick layer on each side going on for ever, and with any layer of under 8.5 Å between them as it is. No layer has free carriers. The defect has the lowest form that a search found near its site, from starts that were built by rule or proposed by learned potentials. It's named as it was built, and its bonds show what it became. Only a few of the added and near atoms have a hole. Most near ones were picked for a bond to an added atom or for the largest change of their potential in our DFT code, so they aren't typical. Each charge has the spin that a search for lower electronic states found in our DFT code, and keeps it with the hole. Of the charges that stayed at the defect, those given are up to three that HSE06 has lowest as the Fermi level crosses the gap of Si₀.₅Ge₀.₅, with the one at its top, and the neutral one of a bare O vacancy. None under −4 was tried, and those over +4 only for some impurities and added protons. The defect's own images are removed by that model too, with static permittivities, and its cell is lined up with the clean stack at the far atoms. The PAW files are Ge_d_GW, H, O and Si_GW. VASP's warning from BRMIX comes once, as a charged cell's run starts from neutral atoms' densities, and is harmless there. Where mixing didn't settle, a run went on by direct minimisation, and any error from FEXCP is that first try's.", "known_errors": "Against measurements, this study's HSE06 values (r²SCAN's at metals) were off on average by 0.32 eV (28.4%) in 55 shifts of atoms at interfaces or defects (with the right sign in 50 of the 51 of 0.3 eV or more), 0.33 eV (12.1%) in 16 shifts between layers (with the right sign in 16 of the 16 of 0.3 eV or more) and 0.42 eV (42% of a typical shift of 1 eV) in 38 lines counted from another element's or from a metal's Fermi level. Our marks are 25% with nine right signs in ten for each of the first two groups, and 0.5 eV for the third. By those, the first misses. Without GeO₂'s values, whose miss led us to change Ge's PAW file, the first group was 0.29 eV (26.6%) off, and the first misses. 49 more measured values have no calculated one. A measured peak's assignment to a bonding is itself often inferred, and some were measured on another shell, as Ga's and Ge's 3d. Of the shifts in the first two groups, Ge's 5 were 0.70 eV (39%) off, too small; O's 12 were 0.50 eV (32.1%) off. As a test of the frozen core, HSE06's shifts between gas molecules were set against all-electron ΔSCF in PySCF: Ge 2p was, on average over 4 shifts, 0.04 eV (1%) too large; O 1s was, on average over 15 shifts, 0.02 eV (1%) off. In r²SCAN, a cell of twice the area moved six shifts in three clean stacks by up to 0.04 eV (4% of a shift of 1 eV), and a 4 × 4 mesh of k-points by up to 0.01. A shift between two layers includes this model's interface dipole. Its error can only be judged from the band offsets, which have the functional's own error too. In our DFT code's HSE06 its barrier for electrons from Si₀.₅Ge₀.₅ into amorphous SiO₂, as a mean over its interfaces, is 0.82 eV (27%) under one laboratory's measurement. Over this study's defects the size checks average 0.02, 0.03 and 0.07 eV at charges 0, ±1 and ±2 (about 9, 3 and 6% of the initial-state changes), though far-reaching forms have none. At ±3 and ±4, where few have one, the correction for the defect's images averages 0.4 eV (25%). No higher charge has one, so those are the least sure. ", "notes": ["The Fermi levels given are this cell's. With the changes of HSE06's energies in a cell of twice the area, another charge is the lowest over 5% of the gap, and charge +1 is never the lowest.", "An unpaired electron splits the lines of the atoms that it lies on, and the values are of the mean.", "No value is given where it wasn't run, as r²SCAN's hole had drawn electrons into an empty level. That is so in HSE06 for Ge100 in charge +1 and Ge100 in charge 0.", "No value is given where the hole pulls an empty level under the filled ones, and draws electrons into it, which sudden photoemission need not do. That is so in r²SCAN and PBEsol for Ge100 in charge +1 and Ge100 in charge 0.", "A hole and its periodic images can pull an empty level under the filled ones, and the lowest state then has electrons in that level, which sudden photoemission need not put there. Where that happened or was likely, or the run didn't settle, the value is instead that of the state which direct minimisation reaches from the ground state's orbitals, with no empty bands, of which VASP warns. That is so in r²SCAN and PBEsol for O195 in charge +1."], "conventions": "A shift is positive where the binding energy is higher, and counts from a layer's mean line in the clean stack: Ge 2p from that of the Si₀.₅Ge₀.₅ and O 1s from that of the amorphous SiO₂. A mean line is that of the layer's regular inner atoms, with their mean initial state and the mean screening of up to three of them. A shift's initial-state part is that of the core's Kohn–Sham level in the ground state, and its final-state part is the rest, which comes from how the hole is screened. Each binding energy is calculated as a difference from the same line in a gas, and put on an absolute scale by the measured O 1s at 539.9 eV in H₂O (as given in Huang, J. Chem. Theory Comput., 20, 7990, 2024). A shift uses no measured value. The valence edge of Si₀.₅Ge₀.₅ is its bulk's, at the layer's middle in the clean stack, in each functional's own bands, and a crystal's includes spin–orbit coupling. Its distance from this cell's last filled level is our DFT code's, with r²SCAN's for PBEsol. A measurement from the Fermi level is higher by that level's height over the edge. An IAO charge is an atom's charge in our DFT code's intrinsic atomic orbitals, in HSE06, without the hole. Atoms keep their numbers in the clean stack. A depth counts from the plane that divides two layers, which an interface's own atoms can lie on either side of. Both interfaces are relaxed Si₀.₅Ge₀.₅(001) under SiO₂. Added atoms follow the last. A change is an atom's binding energy with the defect, less its own in the clean stack. Places in Å count from the defect's centre, with z across the layers. A size check is what a cell of twice the area, relaxed again, would add to a line's initial-state part, going by the potential at that atom in our DFT code's HSE06. The values don't include it.", "mean_lines_of_the_clean_stack": [{"line": "Ge 2p", "layer": "Si₀.₅Ge₀.₅", "inner_atoms": 36, "of_which_a_hole_counts_in_the_mean": 1, "shift_eV": "the zero", "Ge 2p binding energy from the valence edge of Si₀.₅Ge₀.₅, less that of gaseous GeH₄ from the vacuum, eV": {"HSE06": -7.76, "r²SCAN": -7.66, "PBEsol": -7.42}, "standard_deviation_of_their_initial_state_shifts_in_PBEsol_eV": 0.03, "slope_of_the_layer's_initial_state_shifts_along_z_in_PBEsol_eV_per_nm": 0.02, "part of the line that is screening by the other layers, in the continuum model, eV": 0.02}, {"line": "O 1s", "layer": "amorphous SiO₂", "inner_atoms": 32, "of_which_a_hole_counts_in_the_mean": 3, "shift_eV": "the zero", "O 1s binding energy from the valence edge of Si₀.₅Ge₀.₅, eV": {"HSE06": 532.8, "r²SCAN": 533.07, "PBEsol": 533.22}, "standard_deviation_of_their_initial_state_shifts_in_PBEsol_eV": 0.12, "slope_of_the_layer's_initial_state_shifts_along_z_in_PBEsol_eV_per_nm": 0.02, "part of the line that is screening by the other layers, in the continuum model, eV": -0.23}], "the_same_atoms_in_the_clean_stack": [{"atom": "Ge100", "place": "1.4 Å into the Si₀.₅Ge₀.₅ from interface 1", "bonds_angstrom": {"H107": 1.523, "Si92": 2.359, "Si97": 2.427, "Ge93": 2.439}, "iao_charge": 0.01, "Ge 2p shift, eV": {"HSE06": -0.15, "r²SCAN": -0.13, "PBEsol": -0.15}, "parts_of_PBEsol's_shift_eV": {"initial_state": -0.3, "final_state": 0.15}}, {"atom": "O195", "place": "0.4 Å into the amorphous SiO₂ from interface 1", "bonds_angstrom": {"Si117": 1.619, "Si97": 1.673}, "bond_angles_degrees": [118], "iao_charge": -0.9, "O 1s shift, eV": {"HSE06": -1.33, "r²SCAN": -1.34, "PBEsol": -1.32}, "parts_of_PBEsol's_shift_eV": {"initial_state": -0.14, "final_state": -1.18}}], "with_the_defect": [{"charge": "+1", "net_spin_moment_mu_B": 0, "Fermi levels at which our DFT code's HSE06 has it lowest of the charges that stayed at the defect, in eV over the valence edge of Si₀.₅Ge₀.₅ where that layer comes nearest, in a gap of 0.93 eV": [0.0, 0.03], "place": "1.7 Å into the Si₀.₅Ge₀.₅ from interface 1", "atoms_with_a_hole": [{"atom": "Ge100", "which": "0.0 Å from the defect's centre", "place": "1.7 Å into the Si₀.₅Ge₀.₅ from interface 1", "bonds_angstrom": {"Si92": 2.356, "Ge93": 2.409, "Si97": 2.433}, "bond_angles_degrees": [106, 117, 129], "iao_charge": 0.2, "size_check_eV": 0.0}, {"atom": "O195", "which": "3.1 Å from the defect's centre", "place": "0.4 Å into the amorphous SiO₂ from interface 1", "bonds_angstrom": {"Si117": 1.627, "Si97": 1.666}, "bond_angles_degrees": [117], "iao_charge": -0.89, "O 1s shift, eV": {"HSE06": -0.85, "r²SCAN": -0.89, "PBEsol": -0.94}, "parts_of_PBEsol's_shift_eV": {"initial_state": 0.34, "final_state": -1.28}, "change_eV": {"HSE06": 0.48, "r²SCAN": 0.45, "PBEsol": 0.38}, "parts_of_PBEsol's_change_eV": {"initial_state": 0.48, "final_state": -0.1}, "size_check_eV": 0.02}], "near_atoms_angstrom": {"Ge100": [0.0, 0.0, 0.0], "Si92": [-1.08, -1.96, -0.73], "Ge93": [2.13, 0.89, -0.7], "Si97": [-1.76, 1.62, 0.47], "O195": [-1.82, 1.36, 2.11], "Ge82": [0.52, 2.27, -2.07], "O183": [0.64, 2.16, 2.27], "Si83": [-2.3, -0.52, -2.18], "Si74": [-0.87, 0.84, -3.47], "O201": [2.62, -1.95, 1.75], "Si90": [-0.89, 3.59, -0.6], "Ge89": [-3.65, 0.8, -0.71], "Si117": [-0.78, 2.2, 3.04], "Ge84": [0.39, -3.34, -2.02], "Si99": [-2.91, -2.65, 0.65], "Si87": [3.36, -0.58, -2.1], "O156": [1.29, -0.83, 3.73]}, "PBEsol's initial-state changes of the near atoms' lines, with no hole, eV": {"Ge100 2p": 1.19, "Si92 2p": 0.58, "Ge93 2p": 0.55, "Si97 2p": 0.48, "O195 1s": 0.48, "Ge82 2p": 0.45, "O183 1s": 0.38, "Si83 2p": 0.5, "Si74 2p": 0.33, "O201 1s": 0.22, "Si90 2p": 0.31, "Ge89 2p": 0.33, "Si117 2p": 0.36, "Ge84 2p": 0.31, "Si99 2p": 0.4, "Si87 2p": 0.3, "O156 1s": 0.21}}, {"charge": "0", "net_spin_moment_mu_B": 1, "hirshfeld_spins_in_dft's_HSE06": {"Ge100": 0.52}, "Fermi levels at which our DFT code's HSE06 has it lowest of the charges that stayed at the defect, in eV over the valence edge of Si₀.₅Ge₀.₅ where that layer comes nearest, in a gap of 0.93 eV": [0.03, 0.61], "place": "1.4 Å into the Si₀.₅Ge₀.₅ from interface 1", "atoms_with_a_hole": [{"atom": "Ge100", "which": "0.0 Å from the defect's centre", "place": "1.4 Å into the Si₀.₅Ge₀.₅ from interface 1", "bonds_angstrom": {"Si92": 2.366, "Si97": 2.428, "Ge93": 2.439}, "bond_angles_degrees": [101, 109, 119], "iao_charge": -0.04, "size_check_eV": 0.0}, {"atom": "O195", "which": "3.1 Å from the defect's centre", "place": "0.4 Å into the amorphous SiO₂ from interface 1", "bonds_angstrom": {"Si117": 1.619, "Si97": 1.675}, "bond_angles_degrees": [117], "iao_charge": -0.9, "O 1s shift, eV": {"HSE06": -1.36, "r²SCAN": -1.38, "PBEsol": -1.36}, "parts_of_PBEsol's_shift_eV": {"initial_state": -0.14, "final_state": -1.22}, "change_eV": {"HSE06": -0.03, "r²SCAN": -0.04, "PBEsol": -0.04}, "parts_of_PBEsol's_change_eV": {"initial_state": 0.0, "final_state": -0.04}, "size_check_eV": 0.0}], "near_atoms_angstrom": {"Ge100": [0.0, 0.0, 0.0], "Si92": [-1.15, -1.76, -1.09], "Si97": [-1.76, 1.67, 0.13], "Ge93": [1.97, 0.98, -1.05], "O195": [-1.94, 1.56, 1.79], "O183": [0.55, 2.38, 1.97], "Ge82": [0.47, 2.41, -2.41], "O201": [2.57, -1.81, 1.42], "Si83": [-2.37, -0.38, -2.55], "O156": [1.26, -0.66, 3.41], "Si117": [-0.89, 2.39, 2.71], "Si99": [-2.95, -2.51, 0.26], "Si90": [-0.96, 3.7, -0.95], "Ge89": [-3.69, 0.95, -1.07], "Ge84": [0.3, -3.18, -2.37], "Si74": [-0.93, 0.99, -3.81], "Si87": [3.27, -0.43, -2.44]}, "PBEsol's initial-state changes of the near atoms' lines, with no hole, eV": {"Ge100 2p": 0.07, "Si92 2p": 0.06, "Si97 2p": -0.01, "Ge93 2p": 0.04, "O195 1s": 0.0, "O183 1s": 0.02, "Ge82 2p": 0.04, "O201 1s": 0.0, "Si83 2p": 0.06, "O156 1s": 0.0, "Si117 2p": 0.0, "Si99 2p": 0.01, "Si90 2p": 0.0, "Ge89 2p": 0.0, "Ge84 2p": 0.01, "Si74 2p": 0.0, "Si87 2p": 0.01}}, {"charge": "−1", "net_spin_moment_mu_B": 0, "Fermi levels at which our DFT code's HSE06 has it lowest of the charges that stayed at the defect, in eV over the valence edge of Si₀.₅Ge₀.₅ where that layer comes nearest, in a gap of 0.93 eV": [0.61, 0.93], "place": "1.0 Å into the Si₀.₅Ge₀.₅ from interface 1", "atoms_with_a_hole": [{"atom": "Ge100", "which": "0.0 Å from the defect's centre", "place": "1.0 Å into the Si₀.₅Ge₀.₅ from interface 1", "bonds_angstrom": {"Si92": 2.409, "Si97": 2.473, "Ge93": 2.501}, "bond_angles_degrees": [91, 99, 105], "iao_charge": -0.23, "Ge 2p shift, eV": {"HSE06": -1.46, "r²SCAN": -1.43, "PBEsol": -1.24}, "parts_of_PBEsol's_shift_eV": {"initial_state": -1.27, "final_state": 0.03}, "change_eV": {"HSE06": -1.31, "r²SCAN": -1.3, "PBEsol": -1.1}, "parts_of_PBEsol's_change_eV": {"initial_state": -0.98, "final_state": -0.12}, "size_check_eV": -0.01}, {"atom": "O195", "which": "3.0 Å from the defect's centre", "place": "0.4 Å into the amorphous SiO₂ from interface 1", "bonds_angstrom": {"Si117": 1.613, "Si97": 1.685}, "bond_angles_degrees": [117], "iao_charge": -0.9, "O 1s shift, eV": {"HSE06": -1.92, "r²SCAN": -1.91, "PBEsol": -1.8}, "parts_of_PBEsol's_shift_eV": {"initial_state": -0.58, "final_state": -1.22}, "change_eV": {"HSE06": -0.59, "r²SCAN": -0.56, "PBEsol": -0.48}, "parts_of_PBEsol's_change_eV": {"initial_state": -0.44, "final_state": -0.04}, "size_check_eV": -0.02}], "near_atoms_angstrom": {"Ge100": [0.0, 0.0, 0.0], "Si92": [-1.17, -1.49, -1.49], "Si97": [-1.75, 1.73, -0.27], "Ge93": [1.79, 1.04, -1.41], "O195": [-2.05, 1.78, 1.39], "O183": [0.45, 2.62, 1.61], "O201": [2.56, -1.68, 1.06], "O156": [1.27, -0.48, 3.07], "Si117": [-0.99, 2.57, 2.31], "Si99": [-2.99, -2.33, -0.19], "Ge82": [0.43, 2.54, -2.8], "Si123": [2.71, -1.02, 2.53], "Si83": [-2.44, -0.22, -2.97], "O182": [-2.8, -2.43, 1.47], "Ge84": [0.2, -2.99, -2.77], "Si101": [3.25, 2.51, -0.14], "Si128": [1.65, 3.63, 1.12]}, "PBEsol's initial-state changes of the near atoms' lines, with no hole, eV": {"Ge100 2p": -0.98, "Si92 2p": -0.49, "Si97 2p": -0.49, "Ge93 2p": -0.52, "O195 1s": -0.44, "O183 1s": -0.34, "O201 1s": -0.24, "O156 1s": -0.27, "Si117 2p": -0.34, "Si99 2p": -0.34, "Ge82 2p": -0.35, "Si123 2p": -0.23, "Si83 2p": -0.35, "O182 1s": -0.29, "Ge84 2p": -0.31, "Si101 2p": -0.33, "Si128 2p": -0.29}}], "agreement_of_the_functionals_on_the_changes": {"margin": 0.1, "all methods": {"on_each_atom's_sign": {"agree": 3, "disagree": 0, "too_close_to_tell": 1}, "on_each_pair's_order": {"agree": 6, "disagree": 0}}, "r²SCAN against HSE06": {"on_each_atom's_sign": {"agree": 3, "disagree": 0, "too_close_to_tell": 1}, "on_each_pair's_order": {"agree": 6, "disagree": 0}, "mean_difference": 0.0, "mean_absolute_difference_as_percent_of_the_mean_size": 3.3, "mean_absolute_difference_in_changes_between_atoms_as_percent_of_their_mean_size": 3.4}, "PBEsol against HSE06": {"on_each_atom's_sign": {"agree": 3, "disagree": 0, "too_close_to_tell": 1}, "on_each_pair's_order": {"agree": 6, "disagree": 0}, "mean_difference": 0.0525, "mean_absolute_difference_as_percent_of_the_mean_size": 17.8, "mean_absolute_difference_in_changes_between_atoms_as_percent_of_their_mean_size": 17.7}}, "median minutes for one hole on 32 CPUs, with each functional starting from the last one's orbitals": {"PBEsol": 4.9, "r²SCAN": 5.9, "HSE06": 31.5}, "run_times": ["single points of the ground state in VASP, in PBEsol, then r²SCAN, then HSE06, 4 runs (211 to 212 atoms): 3,049 to 6,550 s each on 32 vCPUs (AMD EPYC).", "single points with a core hole in VASP, in PBEsol, then r²SCAN, then HSE06, 10 runs (211 to 212 atoms): 1,745 to 5,061 s each on 32 vCPUs (AMD EPYC, Intel Xeon).", "single points with a core hole in VASP, in PBEsol, then r²SCAN, 2 runs (211 atoms): 1,844 to 2,077 s each on 32 vCPUs (AMD EPYC, Intel Xeon).", "single points with a core hole and no empty bands in VASP, from PBEsol's ground state, in PBEsol, then r²SCAN (211 atoms): 637 s on 32 vCPUs (AMD EPYC)."]}